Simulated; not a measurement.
{"formula": "Sr4TiMo3O12", "space_group": "P2/m", "property": "a calculation that gave no result", "of": {"calculation": "the spins' linear response", "settings": {"transition": "Néel", "functional": "r2SCAN"}}, "method": {"name": "the spins' linear response, for the crystal as relaxed in r²SCAN+U (U = 1.4 eV on Ti and 2.7 eV on Mo)", "program": "dft"}, "notes": ["The remaining notes are on the crystal's structure and ground state.", "The gap in r²SCAN+U may be too narrow, but a U on Mo or W can also open a gap in a crystal that is really a metal.", "r²SCAN+U can choose the wrong magnetic order, or give one to a crystal that really has none.", "With a U, an order of the d orbitals can distort a crystal far more than it really does."], "structure": {"cell": {"a": 5.598, "b": 8.019, "c": 5.617, "beta": 90.25}, "sites": [["Sr", "2i", 0, 0.2422, 0], ["Sr", "2l", 0.5, 0.2427, 0.5], ["Ti", "1c", 0, 0, 0.5], ["Mo", "1d", 0.5, 0, 0], ["Mo", "1e", 0.5, 0.5, 0], ["Mo", "1f", 0, 0.5, 0.5], ["O", "2j", 0.5, 0.2492, 0], ["O", "2k", 0, 0.2423, 0.5], ["O", "2m", 0.2191, 0, 0.2196], ["O", "2m", 0.2738, 0, 0.7116], ["O", "2n", 0.2112, 0.5, 0.7894], ["O", "2n", 0.2857, 0.5, 0.2948]], "relaxed_in": "r²SCAN+U (U = 1.4 eV on Ti and 2.7 eV on Mo)", "starting_structure": "a guess, made by putting other elements into another crystal's structure, and relaxing or resizing it with learned potentials"}, "ground_state": {"method": "r²SCAN+U", "program": "dft", "energy_above_hull_meV_per_atom": 1, "magnetic_order": "antiferromagnetic"}, "notes_on_the_results": {"notes": ["The calculation in r²SCAN gave no ordering temperature. The response leaves out the U with which the crystal was relaxed. In this calculation its electrons settled in a metallic state, which is probably not their lowest, so there are no values.", "The remaining notes are on the crystal's structure and ground state.", "The crystal's structure is within 0.1 Å of space group P4/m.", "The crystal's relaxation began in space group P4/mmm with 20 atoms in the primitive cell, and didn't keep that symmetry."]}, "run_times": {"this_calculation": ["r²SCAN single point (40 atoms, 36 k-points, spin-polarised, light settings): 34 s on 16 vCPUs (AMD EPYC)."]}}